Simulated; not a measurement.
{"formula": "La8NiAg2", "space_group": "C2/m", "property": "plasma frequency and Fermi velocity", "method": {"name": "r²SCAN", "program": "The DFT code and BoltzTraP2 26.3.1", "known_error": "In our tests on 28 metals, its plasma frequencies missed the measured ones by 13% in the median and were mostly too high, most of all in the magnets Fe and FeSn, at 1.7 and 2.6 times the measured."}, "notes": ["BoltzTraP2 interpolated the bands from 1334 irreducible k-points. The sums over the Fermi surface are at 300 K, without spin–orbit coupling. The plasma frequency is Drude's, unscreened. All electrons are taken to have one mean free path λ, which isn't calculated. Correlations that make electrons heavier are left out."], "structure": {"cell": {"a": 19.08, "b": 5.355, "c": 7.01, "beta": 110.99}, "sites": [["La", "4i", 0.0873, 0, 0.4464], ["La", "4i", 0.1648, 0, 0.0077], ["La", "4i", 0.2958, 0, 0.6735], ["La", "4i", 0.4808, 0, 0.1954], ["Ni", "2a", 0, 0, 0], ["Ag", "4i", 0.3322, 0, 0.2727]], "relaxed_in": "r²SCAN", "starting_structure": "a calculated one from the Alexandria database"}, "values": {"plasma_frequency_eV": 2.26, "rms_fermi_velocity_1e5_m_per_s": 2.67, "resistivity_times_mean_free_path_1e-16_ohm_m2": 27.8, "lowest_plasma_frequency_eV": 1.99, "highest_plasma_frequency_eV": 2.62, "resistivity_times_mean_free_path_along_best_axis_1e-16_ohm_m2": 22.3, "resistivity_times_mean_free_path_along_worst_axis_1e-16_ohm_m2": 34.7}, "ground_state": {"method": "r²SCAN", "program": "dft", "energy_above_hull_meV_per_atom": 30, "magnetic_order": "none"}, "notes_on_the_results": {"notes": ["The plasma frequency is 2.62 eV at 5° from c, 2.13 along b and 1.99 at 5° from the normal to the bc plane, with a root mean square of 2.26. On their own k-mesh, these sums have 0.83 states per eV and atom at the Fermi level.", "The resistivity times λ is 22.3 × 10⁻¹⁶ Ω m² at 9° from c, 29.2 along b and 34.7 at 9° from the normal to the bc plane, with a harmonic mean of 27.8."]}, "run_times": {"this_property": ["r²SCAN single point with band energies, 7 runs (11 atoms, 144 k-points): from 13 s (bands at 70 k-points) to 1.7 min (bands at 1,334 k-points) on 16 vCPUs (AMD EPYC), summing to 5.7 min.", "BoltzTraP2, band interpolation and Boltzmann transport, 4 runs (11 atoms, 9 bands): from 3 s (70 irreducible k-points) to 8 s (1,334 irreducible k-points) on 4 vCPUs (AMD EPYC), summing to 18 s.", "Together these used 92 vCPU-minutes."]}}